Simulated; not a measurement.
{"formula": "InAl3P4", "space_group": "P-43m", "property": "a dopant's or impurity's charge states, levels and formation energy", "of": {"defect": "La on In's site"}, "series": ["Guests on In's site in InAl3P4 (P-43m)", "La on In's site in different crystals"], "results": {"r²SCAN": {"method": {"name": "r²SCAN supercell at one k-point, searched from several starting structures in PBEsol, corrected for its size, and set against HSE06's band edges, with the energies of the states that are stable or nearly so from a larger supercell of 96 atoms", "program": "VASP 6.6.1 for the supercells and the alignment of the band edges, and our DFT code for the host's permittivities, gap in HSE06 and competing phases, with our own scripts for the search, the relaxations and the size correction", "known_error": "As it's run here, against 16 measured levels of s and p elements on a site (12 in Si or Ge), this method was 0.09 eV off on average, or 7% of the gap (34% at worst), where guessing mid-gap is 31% off. That passed our mark. It gave no value for 2 more. The tests of the method as it's run here weren't blind: the calculation, and our rules for which values count, were refined after results on those cases had been seen, though nothing was fitted to them. Localised holes have come out as much as 0.8 eV too deep, which for Zn in Ga₂O₃ was 108% of the measured depth. Formation energies were checked only for 8 interstitial 3d metals in Si, and were 0.43 eV (16%) from measured ones on average, and mostly too low.", "formation_energies": "They are VASP's, all raised by 0.03 eV, which is our DFT code's difference from it on single points at a charge of 0, each with its own elements. That is because VASP's PAW files here are lighter."}, "values": {"host_band_gap_in_HSE06_eV": 2.4, "stable_charges": [1, 0], "transition_levels": [{"charges": "+1/0", "rests_on": "the carrier's orbital in the distorted cell without it, which avoids self-interaction", "above_valence_band_eV": 0.2, "below_conduction_band_eV": 2.2}], "formation_energy_with_fermi_level_at_valence_band_top_eV": {"+1": 2.44, "0": 2.64, "-1": 5.44}, "formation_energy_with_fermi_level_in_mid_gap_eV": 2.64, "growth_for_these_energies": {"favours_the_defect": "most", "chemical_potentials_from_elements_at_0_K_eV": {"La": -2.87, "In": 0.0}, "in_equilibrium_with": ["the phases into which the crystal would decompose, in its place", "solid InP from the Materials Project", "solid LaP from the Materials Project"]}, "unpaired_electrons": {"+1": 1, "0": 0}}, "bader_charges": {"method": "Bader's partition of r²SCAN's density in our DFT code, on VASP's structures and spins, in units of e. They are usually much smaller than formal charges.", "by_the_cell's_charge": {"0": {"guest": 1.7, "atom_that_it_replaces": 0.95, "nearest_neighbours": [{"element": "P", "count": 4, "mean_charge": -2.08, "in_the_perfect_crystal": -1.89}]}}}, "second_code": {"method": "Our DFT code repeated the stable states in r²SCAN as single points on VASP's structures and spins, with its own PAW files and its own energies of the elements. It then searched each for a lower electronic state, with the spin free and the atoms held. The structures, the band edges, any change in a larger supercell and any hydrogen-like estimate are taken from the first calculation, so those aren't checked. For a localised carrier only the closed shell at its structure was repeated, since its energy is taken from that.", "levels_above_valence_band": {"(+1/0)": {"VASP_eV": 0.2, "dft_eV": 0.21, "difference_as_percent_of_the_gap": 0.1}}, "formation_energy_from_the_elements_in_mid_gap": {"VASP_eV": -0.26, "dft_eV": -0.23, "difference_as_percent": 11.8}, "search_by_charge": {"0": "It found no state more than 0.05 eV lower."}}}, "HSE06": {"method": {"name": "HSE06 supercell at one k-point, with the atoms relaxed from where r²SCAN left them after a search in PBEsol, and corrected for its size, with r²SCAN's changes of energy in a larger supercell of 96 atoms", "program": "Our DFT code, after the semilocal runs in VASP 6.6.1, with our own scripts for the search, the relaxations and the size correction", "known_error": "As it's run here, against 18 measured levels of s and p elements on a site (13 in Si or Ge), this method was 0.08 eV off on average, or 9% of the gap (36% at worst), and mostly too high, where guessing mid-gap is 32% off. That passed our mark. The tests of the method as it's run here weren't blind: the calculation, and our rules for which values count, were refined after results on those cases had been seen, though nothing was fitted to them. It usually binds a localised hole less deeply than the study in r²SCAN does."}, "values": {"host_band_gap_eV": 2.4, "stable_charges": [1, 0], "transition_levels": [{"charges": "+1/0", "above_valence_band_eV": 0.08, "below_conduction_band_eV": 2.33}]}}, "DD-RSH-CAM": {"method": {"name": "DD-RSH-CAM supercell at one k-point, with the atoms relaxed from where r²SCAN left them after a search in PBEsol, and corrected for its size, with r²SCAN's changes of energy in a larger supercell of 96 atoms", "program": "Our DFT code, after the semilocal runs in VASP 6.6.1, with our own scripts for the search, the relaxations and the size correction", "known_error": "As it's run here, against 16 measured levels of s and p elements on a site (13 in Si or Ge), this method was 0.10 eV off on average, or 10% of the gap (42% at worst), and mostly too high, where guessing mid-gap is 31% off. That passed our mark. It gave no value for 2 more. The tests of the method as it's run here weren't blind: the calculation, and our rules for which values count, were refined after results on those cases had been seen, though nothing was fitted to them. Localised holes have come out over 1 eV too deep, which for Li in MgO is over 150% of the measured depth."}, "values": {"host_band_gap_eV": 2.55, "stable_charges": [1, 0], "transition_levels": [{"charges": "+1/0", "above_valence_band_eV": 0.2, "below_conduction_band_eV": 2.35}], "capture_of_a_carrier": {"charge_before": 1, "captures": "electron", "zero_phonon_line_eV": 2.35, "relaxation_energy_eV": 0.3, "mean_phonon_energy_meV": 30, "huang_rhys_factor": 10.2, "classical_barrier_to_nonradiative_capture_eV": 3.48, "emission_peak_if_radiative_eV": 2.05, "emission_width_at_300_K_eV": 0.31}}}}, "agreement": "The functionals r²SCAN, HSE06 and DD-RSH-CAM agree that this defect can turn positive (a donor level), and that it is stable at a charge of +1 and 0. A level counts here however deep it is, and needn't dope the crystal. The one level that can be compared is (+1/0): r²SCAN, HSE06 and DD-RSH-CAM put it 8%, 3% and 8% of the way up their gaps, and differ by 5% of the gap. These results aren't independent: the hybrids start from r²SCAN's structures and spins, or from each other's, and try no other charge, and r²SCAN takes HSE06's band edges.", "formation_energy_from_the_elements_in_mid_gap": {"about": "The guest comes from its element at 0 K, and any atom that it replaces returns to its own, so no compound limits their chemical potentials. The Fermi level is in the middle of HSE06's gap, and each method has its own lowest charge there. The elements have r²SCAN's structures and magnetic orders in each method, but for weak moments and moves worth under 0.05 eV, and any change that r²SCAN found in a larger supercell is added in each. Unless it's noted otherwise, the r²SCAN and rev-vdW-DF2 values are VASP's, shifted by our DFT code's difference from it on single points in r²SCAN. The HSE06 value comes from the same code and supercells as its levels, with no dispersion forces. The rev-vdW-DF2 value comes from single points in VASP on r²SCAN's structures and spins, at each charge within 0.5 eV of the lowest in r²SCAN. HSE06's and rev-vdW-DF2's formation energies haven't been checked against measurements. HSE06's value rests on elemental La, and a hybrid is poorly suited to a metal with partly filled d bands.", "r²SCAN": {"program": "VASP, shifted towards our DFT code", "charge": 0, "energy_eV": -0.23}, "HSE06": {"program": "our DFT code", "charge": 0, "energy_eV": -0.32, "by_charge_with_fermi_level_at_valence_band_top_eV": {"+1": -0.39, "0": -0.32}}, "rev-vdW-DF2": {"program": "VASP, shifted towards our DFT code", "charge": 0, "energy_eV": -0.12}, "agreement": {"on_the_sign": "they agree", "spread_eV": 0.2, "spread_as_percent_of_the_mean_size": 90}}, "explaining_quantities": {"about": "These are for the first supercell, and the charges that came out stable, except those whose energy is only an estimate. Each functional relaxes from the last one's structure, and stops once it's predicted to gain under 8 meV more (16 in r²SCAN, after its first step), so distances may be a few hundredths of an Å off its own minimum, or still the last one's. One k-point can split bonds that should be equal, by as much as 6% for a soft centre in a narrow gap, and so a splitting of that size doesn't show a real distortion. A guest's move off its site may be false too. Orbitals are Kohn–Sham ones at the supercell's one k-point, which misses the band edges, and count from that functional's own valence-band top with no correction for the cell's charge, so they aren't transition levels. The nearest atoms needn't all be bonded.", "host_band_edges_on_r²SCAN's_structure_with_the_mean_potentials_aligned": {"r²SCAN": {"valence_band_top_eV": 0.0, "conduction_band_bottom_eV": 2.06}, "HSE06": {"valence_band_top_eV": -0.28, "conduction_band_bottom_eV": 2.12}}, "host_static_permittivity_in_r²SCAN_principal_values": [10.2, 10.2, 10.2], "r²SCAN": {"moments_and_shares": "within VASP's atomic spheres", "nearest_atoms_of_the_replaced_atom_Å": {"P": [2.52, 2.52, 2.52, 2.52]}, "by_charge": {"+1": {"nearest_atoms_Å": {"P": [2.76, 2.77, 2.77, 2.79]}, "guest_off_its_site_Å": 0.36, "largest_move_of_a_host_atom_Å": 0.6, "percent_of_the_trapped_carrier_on_the_guest": 18}, "0": {"nearest_atoms_Å": {"P": [2.78, 2.78, 2.79, 2.79]}, "guest_off_its_site_Å": 0.05, "largest_move_of_a_host_atom_Å": 0.29, "the_cell's_moment_μB": 0, "highest_filled_orbital": {"eV": -0.1, "percent_on_the_guest": 15}, "lowest_empty_orbital": {"eV": 2.37, "percent_on_the_guest": 25}}}}, "HSE06": {"moments_and_shares": "Hirshfeld's and Voronoi's, in our DFT code", "nearest_atoms_of_the_replaced_atom_Å": {"P": [2.52, 2.52, 2.52, 2.52]}, "by_charge": {"+1": {"nearest_atoms_Å": {"P": [2.76, 2.77, 2.77, 2.81]}, "guest_off_its_site_Å": 0.35, "largest_move_of_a_host_atom_Å": 0.64, "the_cell's_moment_μB": 1, "moment_on_the_guest_μB": 0.12, "highest_filled_orbital": {"eV": -0.31, "percent_on_the_guest": 6}, "lowest_empty_orbital": {"eV": 0.58, "percent_on_the_guest": 10}}, "0": {"nearest_atoms_Å": {"P": [2.75, 2.75, 2.76, 2.77]}, "guest_off_its_site_Å": 0.05, "largest_move_of_a_host_atom_Å": 0.26, "the_cell's_moment_μB": 0, "highest_filled_orbital": {"eV": -0.19, "percent_on_the_guest": 8}, "lowest_empty_orbital": {"eV": 2.77, "percent_on_the_guest": 6}}}}, "DD-RSH-CAM": {"moments_and_shares": "Hirshfeld's and Voronoi's, in our DFT code", "nearest_atoms_of_the_replaced_atom_Å": {"P": [2.52, 2.52, 2.52, 2.52]}, "by_charge": {"+1": {"nearest_atoms_Å": {"P": [2.76, 2.76, 2.77, 2.8]}, "guest_off_its_site_Å": 0.35, "largest_move_of_a_host_atom_Å": 0.63, "the_cell's_moment_μB": 1, "moment_on_the_guest_μB": 0.12, "highest_filled_orbital": {"eV": -0.31, "percent_on_the_guest": 6}, "lowest_empty_orbital": {"eV": 0.8, "percent_on_the_guest": 10}}, "0": {"nearest_atoms_Å": {"P": [2.75, 2.75, 2.76, 2.77]}, "guest_off_its_site_Å": 0.05, "largest_move_of_a_host_atom_Å": 0.26, "the_cell's_moment_μB": 0, "highest_filled_orbital": {"eV": -0.19, "percent_on_the_guest": 9}, "lowest_empty_orbital": {"eV": 2.92, "percent_on_the_guest": 6}}}}}, "structure": {"host": {"relaxed_in": "r²SCAN", "relaxed_by": "our DFT code", "cell": {"a": 5.579}, "sites": [["In", "1a", 0, 0, 0], ["Al", "3c", 0, 0.5, 0.5], ["P", "4e", 0.261, 0.261, 0.261]], "starting_structure": "an ordered model of a disordered alloy, made by putting other elements into a structure from the Materials Project or the Crystallography Open Database and relaxing it with the learned potential PET-OMat"}, "defect_in_r²SCAN": {"supercell_vectors_Å": [[-5.579, -5.579, 5.579], [-5.579, 5.579, 5.579], [-5.579, 0.0, -11.159]], "the_16_nearest_atoms_from_the_guest_by_charge_Å": {"+1": [["P", 1.55, 1.66, 1.57], ["P", 1.26, -1.71, -1.78], ["P", -1.78, -1.7, 1.28], ["P", -1.73, 1.34, -1.73], ["Al", 2.65, -0.18, 2.67], ["Al", 2.66, 2.76, -0.26], ["Al", -0.28, 2.76, 2.67], ["Al", 2.55, -2.97, -0.25], ["Al", -0.26, -2.97, 2.58], ["Al", 2.55, -0.17, -3.04], ["Al", -3.06, -0.16, 2.56], ["Al", -0.25, 2.65, -3.03], ["Al", -3.05, 2.64, -0.25], ["Al", -3.06, -2.97, -0.24], ["Al", -0.27, -2.98, -3.06], ["Al", -3.03, -0.15, -3.02]], "0": [["P", 1.63, 1.57, 1.61], ["P", -1.61, 1.56, -1.64], ["P", -1.58, -1.67, 1.58], ["P", 1.58, -1.66, -1.6], ["Al", 0.02, 2.79, 2.82], ["Al", -2.82, -0.08, 2.8], ["Al", -2.83, 2.79, -0.04], ["Al", 2.85, 2.79, 0.01], ["Al", -0.01, 2.79, -2.85], ["Al", 2.83, -0.08, -2.83], ["Al", 2.84, -0.04, 2.83], ["Al", -2.83, -0.04, -2.86], ["Al", 0.0, -2.9, 2.82], ["Al", -2.82, -2.89, -0.01], ["Al", 2.83, -2.89, -0.02], ["Al", 0.01, -2.89, -2.85]]}}}, "notes": {"on all the methods": ["Charges from +2 to −2 were calculated, in a supercell of 48 atoms whose images lie 9.7 Å apart. There, at one mean-value k-point, away from Γ, VASP relaxed 41 defect structures with PBEsol, and then, with r²SCAN, the best at each charge that the defect held. A relaxation stops, often at its first step in the second functional, once it is predicted to gain under 4 meV more in the first or 8 meV in the second (16 after its first step), and that gain is counted. One that runs out of steps may have up to 50 meV left. The size correction (after Kumagai and Oba) uses a static permittivity of 10.2. Of the structures in PBEsol, 20 began from random distortions, at charges of +1, 0 and −1. Where PBEsol left other forms near the best there, the lowest few were relaxed in r²SCAN too. Last, six in PBEsol began from the best structure of a nearby charge. That stage found no clearly lower state that is counted.", "An electron that might trap itself beside it wasn't sought.", "Only the nearest neighbours are listed, so longer bonds may be left out.", "Every value leaves out spin–orbit coupling, which in r²SCAN narrows the host's gap by 0.04 eV (2%).", "The host was relaxed with its symmetry kept. On a coarser k-mesh that both codes took, VASP's gap with the supercell's PAW files differs from our DFT code's in HSE06 by +0.001 eV (+0.1%), and in DD-RSH-CAM by +0.004 eV (+0.1%).", "DD-RSH-CAM's share of exact exchange comes from the electronic permittivity in r²SCAN, and wasn't made self-consistent. Fitted to the screening in the random-phase approximation on r²SCAN's bands, its inverse range is 1.23 Å⁻¹.", "The search can still miss a lower structure. In 91 settled defects of a random sample, twelve further random starting structures at each charge that they held lowered the least energy at some Fermi level by over 0.1 eV in 11, in r²SCAN's first supercell. The median of those falls was 0.4 eV (17% of the gap), and the largest 1.9 eV. Counting unstable charges too, 27 of 424 states fell by over 0.1 eV. This record's values include no such further random structures.", "To scale any error here, 0.1 eV is 4.2% of this crystal's gap in HSE06. The tests and other runs of ours that the methods' notes cite mostly used earlier builds of the programs."], "on r²SCAN": ["Aligned by the mean electrostatic potential, HSE06's valence-band top lies 0.28 eV below r²SCAN's, and its conduction-band bottom 0.06 eV above r²SCAN's, whose gap is 2.06 eV with the supercell's settings. Unless it is said below, a deep level stays put while those edges move, so its depth changes by that edge's shift.", "With r²SCAN, VASP also relaxed the states that are stable or nearly so in a larger supercell, of 96 atoms whose images lie 13.7 Å apart, and corrected them likewise. That changed their energies by +0.08 eV at +1, −0.01 eV at +1 with the hole trapped and +0.02 eV at 0. The results include those changes, while the structures and the relaxation that follows a capture are the first cell's. Any other charge takes the change of the nearest one that was repeated without a trapped carrier. Counting from the valence-band top, the first cell alone gave (+1/0) at 0.18 eV.", "At the level (+1/0) the hole is localised on and around one P (one with 3 Al and 1 La neighbours). Its energy is taken from the orbital that it empties, in the distorted cell with that orbital filled, since r²SCAN would spread it out, and moves with the valence-band top from r²SCAN to HSE06. No negative state was found to be stable in the gap (though the crossing (0/−1) lies only 0.40 eV inside the conduction band).", "At a charge of 0, it has 4 P at 2.79 Å, where In had 4 P at 2.52 Å. At a charge of +1 the defect has the localised hole. 39% of its orbital is on one P, with 18% on one La nearby. The P's 3 bonds to Al, of 2.35 Å, lengthen by 0.05 Å, and its bond to La, of 2.78 Å, shortens by 0.01 Å. The P moves 0.20 Å relative to those neighbours.", "These energies put the crystal 12 meV per atom above its competing phases of other formulas, which is within the functional's error, so it is taken as level with them, which narrows the chemical potentials' range or fixes them.", "The following capture's numbers are only for information, and aren't settled, since the carrier is loosely trapped, and in an earlier test in GaN such a one's emission came out 0.8 eV too low, or 23% of its gap. At a charge of +1 the defect can capture an electron from the conduction-band bottom, which frees 2.20 eV. The atoms then move, by 4.5 amu^½ Å in mass-weighted distance, and give 0.26 eV to phonons, so the emission peaks at 1.94 eV. Of that relaxation, 0.04 eV is the correction for the cell's size, mostly for the ions' polarisation beyond it. The motion and its forces are only those within the cell. By the forces that set off that motion, the phonons' mean energy is 29 meV, and so the Huang–Rhys factor is 8.9. That makes the band 0.20 eV wide at half its height in the cold, and 0.29 eV at 300 K. The two states' parabolas cross 3.7 eV up, which is the classical barrier to capture without light. Any error in HSE06's gap passes into these energies.", "Where La has a partly filled d or f shell, its levels are less sure, since r²SCAN misplaces such a shell.", "With the Fermi level at the valence-band top, the formation energy is 8.52 eV at a charge of −2. By these runs that charge is never stable, and in a larger cell the defect may not keep it.", "At a charge of −1, where it isn't stable, the last carriers may be the band's own, which only so small a cell holds near the defect. At a charge of +1 the hole is no deeper than so loose a carrier can come out too deep, so it may not be localised at all. In GaN, two holes that spread as far over their neighbours as this one still came out about 0.2 eV too deep, or 6% of its gap, in the larger supercell. HSE06 often makes so wide a gap too narrow, by a few tenths of an eV or, in the widest, by over 2 eV, so levels may lie further from one edge or both than is given, and one just inside the true gap may be missed. The edges' error also passes into the formation energies of charged states, and of those with a shallow or localised carrier.", "The chemical potentials rest on energies at 0 K in r²SCAN, by our DFT code, of the elements, the host and any competing phases, each relaxed within its symmetry and searched for lower magnetic states in small cells. Those phases were picked from lists of known and predicted crystals by earlier calculations and learned potentials' estimates, so one may have been missed. Unmeasured cells that seem to be only the host with a little of the guest weren't counted.", "The formation energy depends only on the difference between the two chemical potentials, and other pairs may give the same."], "on HSE06": ["Our DFT code then relaxed the perfect cell and six of the defect's structures in HSE06, on the same lattice. The perfect cell's atoms moved by up to 0.01 Å, which gained 0.00 eV, and the defect's structures were given the same moves beforehand. The valence-band top and the gap of 2.40 eV are HSE06's by our DFT code for the crystal's own cell, whose atoms were relaxed likewise, but on a k-mesh and with its symmetry kept. That hardly changed the gap.", "At each structure's end our DFT code searched for a lower electronic state, with the net spin free. The atoms were held in that search, so it can miss a state that is lower only once they have moved. For the states that count it found none more than 0.03 eV lower.", "With r²SCAN, VASP also relaxed the states that are stable or nearly so in a larger supercell, of 96 atoms whose images lie 13.7 Å apart, and corrected them likewise. That changed their energies by −0.01 eV at +1 and +0.02 eV at 0. HSE06 wasn't run in that cell, and its energies at those charges are given the same changes. Any other charge takes the change of the nearest one that was repeated without a trapped carrier. Where its own hole is spread and not trapped, that state takes the change of the one without it.", "As the Fermi level rises through the gap, the defect's charge goes from +1 to 0. (+1/0) lies 0.08 eV above the valence-band top and 2.33 eV below the conduction-band bottom. No negative state was found to be stable in the gap (though the crossing (0/−1) lies only 0.33 eV inside the conduction band).", "Counting from the valence-band top, the study from r²SCAN's energies, in the same gap, has (+1/0) at 0.20 eV. That study's energy at a charge of +1 isn't plain r²SCAN's, whose self-interaction tends to spread a carrier. The trapped hole's energy is taken from its orbital, as calculated in the same structure without that carrier.", "At a charge of 0, it has 4 P at 2.76 Å, where In had 4 P at 2.52 Å. At a charge of +1, with one unpaired electron and 42% of the atoms' spin on one P, it has 4 P at 2.76 to 2.81 Å, where In had 4 P at 2.52 Å, and lies 0.4 Å off the site.", "The defect's own relaxation in HSE06 gained 0.01 eV at +1, 0.01 eV at 0, 0.02 eV at −1 and 0.02 eV at −2.", "Where La has a partly filled d or f shell, its levels are less sure, since its starting structures and spins come from semilocal functionals, and a hybrid too can misplace such a shell.", "These further numbers aren't settled. A state at a charge of +2 isn't counted, since a carrier is held only weakly or loosely, and a distortion that wasn't calculated might trap it. If it is counted, then by HSE06's own states, at +2, +1, 0, −1 and −2, the uncounted state at a charge of +2 misses being stable by 0.38 eV.", "The level (+1/0) lies so near the valence-band top that the charge +1 may not be stable. HSE06 often makes so wide a gap too narrow, by a few tenths of an eV or, in the widest, by over 2 eV, so levels may lie further from one edge or both than is given, and one just inside the true gap may be missed.", "The search can miss holes that are trapped on separate anions, and the hybrid was given a further start for them only where its notes say so, on one choice of atoms. So a state with several holes may lie lower than any here, by some tenths of an eV or more, which would move or add levels on the valence band's side."], "on DD-RSH-CAM": ["Our DFT code then relaxed the perfect cell and six of the defect's structures in DD-RSH-CAM, on the same lattice. The perfect cell's atoms hardly moved. The valence-band top and the gap of 2.55 eV are DD-RSH-CAM's by our DFT code for the crystal's own cell, whose atoms were relaxed likewise, but on a k-mesh and with its symmetry kept. That hardly changed the gap. DD-RSH-CAM's share of exact exchange falls from 100% at short range to 13% at long range, which is the inverse of the crystal's electronic permittivity, and is half way between at 0.4 Å.", "At each structure's end our DFT code searched for a lower electronic state, with the net spin free. The atoms were held in that search, so it can miss a state that is lower only once they have moved. For the states that count it found none more than 0.03 eV lower.", "With r²SCAN, VASP also relaxed the states that are stable or nearly so in a larger supercell, of 96 atoms whose images lie 13.7 Å apart, and corrected them likewise. That changed their energies by −0.01 eV at +1 and +0.02 eV at 0. DD-RSH-CAM wasn't run in that cell, and its energies at those charges are given the same changes. Any other charge takes the change of the nearest one that was repeated without a trapped carrier. Where its own hole is spread and not trapped, that state takes the change of the one without it.", "As the Fermi level rises through the gap, the defect's charge goes from +1 to 0. (+1/0) lies 0.20 eV above the valence-band top and 2.35 eV below the conduction-band bottom. No negative state was found to be stable in the gap (though the crossing (0/−1) lies only 0.23 eV inside the conduction band).", "Counting from the valence-band top, the study from r²SCAN's energies, in HSE06's gap of 2.4 eV, has (+1/0) at 0.20 eV. That puts (+1/0) 2.20 eV below HSE06's conduction-band bottom. That study's energy at a charge of +1 isn't plain r²SCAN's, whose self-interaction tends to spread a carrier. The trapped hole's energy is taken from its orbital, as calculated in the same structure without that carrier.", "At a charge of 0, it has 4 P at 2.76 Å, where In had 4 P at 2.52 Å. At a charge of +1, with one unpaired electron and 42% of the atoms' spin on one P, it has 4 P at 2.76 to 2.80 Å, where In had 4 P at 2.52 Å, and lies 0.4 Å off the site.", "The defect's own relaxation in DD-RSH-CAM gained 0.01 eV at +1, 0.02 eV at 0, 0.02 eV at −1 and 0.02 eV at −2.", "At a charge of +1 the defect can capture an electron from the conduction-band bottom, which frees 2.35 eV. The atoms then move, by 4.5 amu^½ Å in mass-weighted distance, and give 0.30 eV to phonons, so the emission peaks at 2.05 eV. Of that relaxation, 0.04 eV is the correction for the cell's size, mostly for the ions' polarisation beyond it. The motion and its forces are only those within the cell. By the forces that set off that motion, the phonons' mean energy is 30 meV, and so the Huang–Rhys factor is 10. That makes the band 0.22 eV wide at half its height in the cold, and 0.31 eV at 300 K. The two states' parabolas cross 3.5 eV up, which is the classical barrier to capture without light. Any error in DD-RSH-CAM's gap passes into these energies. Stiff modes rule the phonons' mean energy, so the Huang–Rhys factor is a lower bound. This hybrid's light, as it's calculated here, wasn't checked against measurement.", "Where La has a partly filled d or f shell, its levels are less sure, since its starting structures and spins come from semilocal functionals, and a hybrid too can misplace such a shell.", "These further numbers aren't settled. A state at a charge of +2 isn't counted, since a carrier is held only weakly or loosely, and a distortion that wasn't calculated might trap it. If it is counted, then by DD-RSH-CAM's own states, at +2, +1, 0, −1 and −2, the uncounted state at a charge of +2 misses being stable by 0.25 eV.", "The search can miss holes that are trapped on separate anions, and the hybrid was given a further start for them only where its notes say so, on one choice of atoms. So a state with several holes may lie lower than any here, by some tenths of an eV or more, which would move or add levels on the valence band's side."]}, "run_times": ["HSE06 single point, with a search for lower states, in our DFT code (48 atoms): 54 s on 8 vCPUs (AMD EPYC).", "HSE06 relaxation, with a search for lower states, in our DFT code, 7 runs (48 atoms): 34 to 213 s each on 8 vCPUs (AMD EPYC, Intel Xeon).", "HSE06 band edges of the host in our DFT code, 2 runs (8 atoms): 5 to 9 s each on 16 vCPUs (AMD EPYC).", "HSE06 relaxation of the host's own cell in our DFT code (8 atoms): 13 s on 8 vCPUs (AMD EPYC).", "DD-RSH-CAM single point, with a search for lower states, in our DFT code, 2 runs (48 atoms): 67 to 82 s each on 8 vCPUs (AMD EPYC, Intel Xeon).", "DD-RSH-CAM relaxation, with a search for lower states, in our DFT code, 7 runs (48 atoms): 33 to 349 s each on 8 vCPUs (AMD EPYC, Intel Xeon).", "DD-RSH-CAM band edges of the host in our DFT code, 2 runs (8 atoms): 6 to 10 s each on 16 vCPUs (AMD EPYC).", "DD-RSH-CAM relaxation of the host's own cell in our DFT code (8 atoms): 36 s on 8 vCPUs (Intel Xeon).", "HSE06 single point of a reference in our DFT code, 2 runs (1 to 4 atoms): 15 to 62 s each on 8 vCPUs (AMD EPYC).", "r²SCAN single point, with a search for lower states, in our DFT code, 3 runs (48 atoms): 20 to 30 s each on 8 vCPUs (AMD EPYC).", "r²SCAN single point of a reference in our DFT code, 2 runs (1 to 4 atoms): 4 to 9 s each on 8 vCPUs (AMD EPYC, Intel Xeon)."]}